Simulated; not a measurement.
{"fragment": "Al(CH3CH(CH2)CH3)3", "formula": "AlC12H27", "abbreviations": {"CH3CH(CH2)CH3": "isobutyl, C4H9"}, "face": "D0₂₃-ZrAl₃(110)", "about": "Part of a network of reactions for the thermal atomic layer deposition of ZrAl3 on itself. The slab was cut from the crystal at rev-vdW-DF2's lattice (a = 4.007, c = 17.296 Å), and is 8.6 Å thick, with its lowest 57% of atoms held and Al outermost. In rev-vdW-DF2 it had the lowest surface energy of 26 endings of 5 low-index faces that aren't polar, each in its smallest cell, at chemical potentials midway between those of the film's equilibria with its two neighbouring solids. In rev-vdW-DF2's tests of this slab with Cl, CO and an adatom, a finer k-mesh than the energies' moved an energy of adsorption by up to 0.03 eV (1.9%), a wider cell (where the site was the same) by 0.01 eV (0.7%), and more held layers by 0.05 eV (3.6%), where the percentages are of those energies' mean size. The film is taken to be this form of the crystal, though it may grow in another, or be amorphous.", "method": "Plane-wave PAW DFT. rev-vdW-DF2 made the structures and vibrations, from starts that learned potentials proposed, and r²SCAN+rVV10, optB88-vdW and RPBE are single points on those structures. optB88-vdW is close kin to rev-vdW-DF2, so their agreement shows little, and RPBE has no dispersion, so it binds large fragments too weakly. A star marks what is adsorbed. Each fragment is alone in its cell on a clean face, where a film that grows is crowded and rough. Energies are electronic, with no zero-point energy unless they say so. The slab is Al110Zr30, with its lowest 80 atoms held, in a cell of 2.45 nm² by 27.5 Å, with a dipole correction. Its k-mesh is 2×2 shifted for structures and 2×2 shifted for energies, which are extrapolated from a Gaussian smearing of 0.2 eV. Each energy had a search for lower electronic states. rev-vdW-DF2's also tested for a magnet, and the other methods have spin only where it found one. Free molecules and solids were relaxed in rev-vdW-DF2 too, in cells and meshes of their own, and each method has one cutoff for them and the slab. Atoms count as bonded within 1.22 times the sum of their covalent radii plus 0.1 Å, and hollows of different stacking aren't told apart. Wavenumbers are with the slab held still, so by the reduced mass the stretch of a bond to one of its atoms is too low, by up to about half where that atom is much the lighter.", "search": "The learned potential PET-MAD relaxed 112 starts, which were made by bringing the free molecule down onto the face, and as that could put its centre on the slab, 72 more that were docked. It then tried 96 changes to the lowest. Another learned potential relaxed 144 more starts. DFT relaxed 4 of the proposed structures.", "known_errors": ["Against 9 binding energies of H, O and small molecules on Ru, Rh and Ir, derived from measurements, the mean absolute error was 0.33 eV (29% of the mean size) in rev-vdW-DF2, 0.49 (43%) in r²SCAN+rVV10, 0.33 (29%) in optB88-vdW and 0.29 (25%) in RPBE. In rev-vdW-DF2, all of them were too strong. RPBE's error is mostly that of NH₃ and two alkanes, which it binds too weakly or not at all. In rev-vdW-DF2, 7 differences between them of over 0.2 eV (0.61 on average) were 25% off, and 100% had the right sign. So rev-vdW-DF2 missed our pass mark (0.2 eV and 25%, with differences under 50% off and 85% right in sign). Trends between faces are barely tested. No measured case had a halogen, a precursor or a large ligand, or was on Mo or a compound.", "In all 26 whole reactions that were checked against tabulated enthalpies (of metal halides, carbonyls and RuO₄), all four methods put the way from the gaseous precursor to the film too far uphill, by a mean 1.6 to 1.9 eV a molecule (47% to 57% of the mean size). Their spread doesn't show this error, and how it's shared among the steps is unknown.", "A random 75 early fragments were searched again, about three times as hard and from another seed. In rev-vdW-DF2 that found a state over 0.1 eV lower (3% of a mean formation energy) in 6 of them, by at most 0.8 eV. The larger ones among them had had about 50 to 65 starts on PET-MAD, where later ones have 112."], "run_times": ["a search for a fragment's poses with the learned potential PET-MAD (180 atoms): 4,006 s on 16 vCPUs (Intel Xeon).", "relaxations with a learned potential, and not DFT (180 atoms): 30 s on one shared H100.", "rev-vdW-DF2 relaxation of a slab, 5 runs (140 to 180 atoms): 65 to 1,001 s each on 16 vCPUs (AMD EPYC, Intel Xeon).", "rev-vdW-DF2 single point on a slab, with a search for lower electronic states, 2 runs (140 atoms): 54 to 376 s each on 16 vCPUs (AMD EPYC).", "r²SCAN+rVV10 single point on a slab, with a search for lower electronic states (140 atoms): 318 s on 16 vCPUs (Intel Xeon).", "optB88-vdW single point on a slab, with a search for lower electronic states (140 atoms): 87 s on 16 vCPUs (Intel Xeon).", "RPBE single point on a slab, with a search for lower electronic states (140 atoms): 33 s on 16 vCPUs (AMD EPYC)."]}